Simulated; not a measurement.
{"formula": "CsRbFeCl4", "space_group": "P-1", "property": "Bader charges", "method": {"name": "r²SCAN+U+rVV10 (U = 2.5 eV on Fe), with Bader's analysis of the density", "program": "our DFT code", "known_error": "In our tests on over 100 crystals, our DFT code's and VASP's mean charges of an element differed by 0.01 e in the median, and by about 0.3 e at most, in perchlorates, where our DFT code's match a calculation with all the electrons."}, "notes": ["A Bader charge is not an oxidation state: in a salt it's usually smaller, and in an alloy it also counts how the atoms share the space.", "Our own script averages the atoms' charges, and gives any maximum of the density on a bond between two like atoms of a non-metal or metalloid to those atoms.", "The remaining notes are on the crystal's structure and ground state.", "In our tests on five chlorides and bromides, the gap in r²SCAN with a U was up to 1.5 eV too narrow.", "r²SCAN+U+rVV10 can choose the wrong magnetic order, or give one to a crystal that really has none.", "With a U, an order of the d orbitals can distort a crystal far more than it really does."], "structure": {"cell": {"a": 6.533, "b": 7.194, "c": 9.599, "alpha": 90.45, "beta": 106.15, "gamma": 90.38}, "sites": [["Cs", "2i", 0.2447, 0.2509, 0.1009], ["Rb", "2i", 0.1702, 0.7551, 0.4749], ["Fe", "2i", 0.3927, 0.2546, 0.7242], ["Cl", "2i", 0.2214, 0.512, 0.7756], ["Cl", "2i", 0.2301, 0.9913, 0.7806], ["Cl", "2i", 0.2523, 0.7538, 0.1558], ["Cl", "2i", 0.3139, 0.2526, 0.4701]], "relaxed_in": "r²SCAN+U+rVV10 (U = 2.5 eV on Fe)", "starting_structure": "a calculated one from the Alexandria database"}, "values": {"mean_charges_e": {"Cs": 0.88, "Rb": 0.86, "Fe": 1.28, "Cl": -0.76}, "mean_basin_volumes_Å3": {"Cs": 38.5, "Rb": 27.3, "Fe": 13.1, "Cl": 34.4}}, "ground_state": {"method": "r²SCAN+U+rVV10", "program": "our DFT code", "energy_above_hull_meV_per_atom": 31, "magnetic_order": "antiferromagnetic"}, "notes_on_the_results": {"notes": ["The remaining notes are on the crystal's structure and ground state.", "The crystal's relaxation began in space group P2_1/m with 14 atoms in the primitive cell, and didn't keep that symmetry."]}, "run_times": {"this_property": ["Our DFT code, r²SCAN+U+rVV10 single point with Bader charges (28 atoms, 48 k-points, spin-polarised): 3.7 min on 16 vCPUs (Intel Xeon)."]}}